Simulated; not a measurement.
{"step": "CH3C(C)C(CH2)CH2* → CH2CCH2* + CH3CC*", "face": "RuAl(100)", "about": "Part of a network of reactions for the thermal atomic layer deposition of RuAl on itself. The slab was cut from the crystal at rev-vdW-DF2's lattice (a = 2.993 Å), and is 8.8 Å thick, with its lowest 57% of atoms held and Al outermost. In rev-vdW-DF2 it had the lowest surface energy of 8 endings of 5 low-index faces that aren't polar, each in its smallest cell, at chemical potentials midway between those of the film's equilibria with its two neighbouring solids. In rev-vdW-DF2's tests of this slab with Cl, CO and an adatom, a finer k-mesh than the energies' moved an energy of adsorption by up to 0.02 eV (0.9%), a wider cell (where the site was the same) by 0.02 eV (0.9%), and more held layers by 0.02 eV (1.2%), where the percentages are of those energies' mean size.", "method": "Plane-wave PAW DFT in our DFT code. rev-vdW-DF2 made the structures and vibrations, from starts that learned potentials proposed, and r²SCAN+rVV10, optB88-vdW and RPBE are single points on those structures. optB88-vdW is close kin to rev-vdW-DF2, so their agreement shows little, and RPBE has no dispersion, so it binds large fragments too weakly. A star marks what is adsorbed. Each fragment is alone in its cell on a clean face, where a film that grows is crowded and rough. Energies are electronic, with no zero-point energy unless they say so. The slab is Al48Ru36, with its lowest 48 atoms held, in a cell of 1.07 nm² by 25 Å, with a dipole correction. Its k-mesh is 2×2 shifted for structures and 3×3 for energies, which are extrapolated from a Gaussian smearing of 0.2 eV. Each energy had a search for lower electronic states. rev-vdW-DF2's also tested for a magnet, and the other methods have spin only where it found one. Wavenumbers are with the slab held still, so by the reduced mass the stretch of a bond to one of its atoms is too low, by up to about half where that atom is much the lighter. Reactants and products are each at their lowest found, and apart, from runs that aren't among those timed here. Atoms count as bonded within 1.22 times the sum of their covalent radii plus 0.1 Å, and hollows of different stacking aren't told apart.", "search": "The learned potential PET-MAD began 18 scans and 40 guesses with the bonds half made, and refined the lowest, which it also tried at 24 other places. Another learned potential climbed from 32 copies of the lowest tops. DFT tried 3 of the lowest paths, and a lower one may exist. Moves between sites and conformers are taken to be faster than the step. One calculator jumped between all these structures, which is the likely cause of any warning on its trajectory's energy.", "known_errors": ["Against 15 barriers of small molecules on Ru, Rh, Ir and NiAl, derived from measurements (three are those of functionals that match molecular beams, one of them RPBE), the mean absolute error was 0.41 eV (46% of the mean size) in rev-vdW-DF2, 0.50 (55%) in r²SCAN+rVV10, 0.35 (39%) in optB88-vdW and 0.16 (18%) in RPBE. On average rev-vdW-DF2 put the 7 from the gas 0.56 eV (77%) too low, the 5 splittings on the surface 0.29 eV (31%) too low and the 3 recombinations 0.28 eV (22%) too high. In rev-vdW-DF2, 29 differences between them of over 0.2 eV (0.87 on average) were 58% off, and 86% had the right sign. So rev-vdW-DF2 missed our pass mark (0.2 eV and 25%, with differences under 50% off and 85% right in sign). RPBE met it. Trends between faces are barely tested. No measured case had a halogen, a precursor or a large ligand, or was on Mo or a silicide.", "A random 162 steps were searched again on PET-MAD alone, about three times as hard and from another seed. In rev-vdW-DF2 its top was over 0.1 eV lower (about 14% of a typical barrier) in 24, and that much higher in 11. Only 10 of the lower ones were converged saddles that lead to the products, and those were at most 0.5 eV lower.", "As a test of the program alone, VASP made r²SCAN+rVV10 single points on the same structures for 1099 steps of smaller fragments without spin. Its barriers differed from our DFT code's by a mean 0.004 eV (0.6% of their mean size), and by at most 0.03."], "outcome": "The top is a saddle that was converged on DFT's forces, with a negative curvature along its mode. DFT relaxations from its two sides gave the structures before and after it. Those could stop at 0.05 eV/Å, so either may be a shelf and no true minimum.", "top_above_the_reactants_eV": {"rev-vdW-DF2": 1.67, "r²SCAN+rVV10": 2.04, "optB88-vdW": 1.55, "RPBE": 1.46, "range": "0.58 eV, 35% of their mean size (0.49 eV without RPBE)"}, "reaction_energy_eV": {"rev-vdW-DF2": 0.56, "r²SCAN+rVV10": 0.85, "optB88-vdW": 0.45, "RPBE": 0.17, "range": "0.68 eV, 134% of their mean size (0.40 eV without RPBE)", "signs": "agree"}, "rates": {"about": "By transition-state theory, at kT/h over the highest in free energy of the top and the two sides, with no tunnelling, diffusion or count of equivalent paths. Where two fragments meet, a constant is per site, and is to be multiplied by both coverages. The adsorbate's atoms vibrate harmonically on a rigid slab, with imaginary modes and those under 50 cm⁻¹ raised to that, which understates the entropy of what is loosely bound.", "°C": [200, 300, 400], "forward": {"rev-vdW-DF2_zero_point_change_to_the_top_eV": -0.12, "rev-vdW-DF2_prefactor_over_the_top_at_300_°C_per_s": "1.3e+13", "log10_rate_constant_per_s": {"rev-vdW-DF2": [-3.5, -0.5, 1.6], "r²SCAN+rVV10": [-7.4, -3.8, -1.2], "optB88-vdW": [-2.3, 0.5, 2.5], "RPBE": [-1.2, 1.3, 3.2], "range": [6.2, 5.1, 4.4], "range_without_RPBE": [5.1, 4.3, 3.7]}}, "backward": {"rev-vdW-DF2_zero_point_change_to_the_top_eV": 0.0, "rev-vdW-DF2_prefactor_over_the_top_at_300_°C_per_s": "2.1e+12", "log10_rate_constant_per_s": {"rev-vdW-DF2": [0.6, 2.6, 4.1], "r²SCAN+rVV10": [-0.3, 1.9, 3.5], "optB88-vdW": [0.6, 2.6, 4.1], "RPBE": [-1.4, 1.0, 2.7], "range": [2.0, 1.6, 1.4], "range_without_RPBE": [0.9, 0.7, 0.6]}}}, "in_rev-vdW-DF2": {"apart": {"CH3C(C)C(CH2)CH2*": "C to 2 Al and 2 Ru; C to 1 Al (×2)", "CH2CCH2*": "C to 1 Al (×3)", "CH3CC*": "C to 4 Al and 1 Ru; C to 1 Al"}, "along_the_path": {"before": {"eV_against_the_top_on_the_structures_mesh": -0.91, "parting_C2–C7_Å": 1.52, "bonded": "C to 3 Al and 1 Ru; C to 1 Al (×4)"}, "top": {"eV_against_the_top_on_the_structures_mesh": 0.0, "parting_C2–C7_Å": 2.17, "bonded": "C to 4 Al and 1 Ru; C to 2 Al; C to 1 Al (×2)"}, "after": {"eV_against_the_top_on_the_structures_mesh": -1.05, "parting_C2–C7_Å": 3.58, "bonded": "C to 4 Al and 1 Ru; C to 1 Al (×4)"}}, "at_the_top": {"bonds_to_the_slab_Å": {"C1–Al(s)": [2.0, 2.05, 2.43, 2.49], "C1–Ru(s)": [2.34], "C2–Al(s)": [2.04, 2.53], "C7–Al(s)": [2.1], "C8–Al(s)": [2.08]}, "own_bonds_Å": {"C1–C2": 1.44, "C2–C3": 1.51, "C7–C8": 1.48, "C7–C11": 1.35}, "bader_charge_e": -3.23, "bader_charges_e": {"C1": -1.52, "C2": -0.57, "C3": 0.04, "C7": -0.47, "C8": -0.57, "C11": -0.11}, "work_function_eV": {"clean": 3.36, "with_it": 3.84}, "d_band_centre_of_the_bonded_atoms_when_clean_eV": -1.24, "largest_move_of_a_slab_atom_Å": 0.28, "wavenumbers_cm-1": "332i 103 127 142 156 212 236 264 287 358 371 409 466 482 552 596 686 856 903 914 972 978 999 1047 1117 1198 1335 1348 1383 1412 1423 1530 2869 2902 2922 2959 2962 3000 3042", "structure_Å": "C1 0.00 0.00 0.98; C2 0.96 0.72 1.77; C3 1.16 0.37 3.23; H4 1.74 1.14 3.76; H5 0.20 0.21 3.75; H6 1.73 -0.57 3.26; C7 0.33 2.77 2.10; C8 1.31 3.88 2.17; H9 2.33 3.48 2.30; H10 1.10 4.57 3.02; C11 -0.85 2.73 2.76; H12 -1.17 3.54 3.44; H13 -1.53 1.88 2.67; Ru(s) 0.21 0.26 -1.34; Al(s) -1.81 -0.19 0.17; Al(s) 0.58 -1.77 0.11; Al(s) -0.17 2.27 0.12; Al(s) 2.24 0.73 0.18; Al(s) 1.43 4.71 0.27"}}, "run_times": ["a search for a fragment's poses with the learned potential PET-MAD (97 atoms): 683 s on 16 vCPUs (AMD EPYC).", "a search for a step's saddles with the learned potential PET-MAD (97 atoms): 636 s on 16 vCPUs (AMD EPYC).", "rev-vdW-DF2 search for a saddle and its ends in our DFT code, with the learned potential PET-MAD choosing the steps (97 atoms): 871 s on 16 vCPUs (AMD EPYC).", "rev-vdW-DF2 relaxation of a slab in our DFT code (84 atoms): 28 s on 16 vCPUs (AMD EPYC).", "rev-vdW-DF2 single point on a slab in our DFT code, with a search for lower electronic states, 3 runs (84 to 97 atoms): 19 to 292 s each on 16 vCPUs (AMD EPYC).", "r²SCAN+rVV10 single point on a slab in our DFT code, with a search for lower electronic states, 2 runs (84 to 97 atoms): 89 to 154 s each on 16 vCPUs (AMD EPYC).", "optB88-vdW single point on a slab in our DFT code, with a search for lower electronic states, 2 runs (84 to 97 atoms): 42 to 62 s each on 16 vCPUs (AMD EPYC).", "RPBE single point on a slab in our DFT code, with a search for lower electronic states, 2 runs (84 to 97 atoms): 21 to 45 s each on 16 vCPUs (AMD EPYC).", "searches for saddles and their ends with a learned potential, and not DFT (97 atoms): 28 s on one shared H100.", "rev-vdW-DF2 force constants of an adsorbate by finite differences in our DFT code, 3 runs (97 atoms): 342 to 523 s each on 16 vCPUs (AMD EPYC, Intel Xeon)."]}